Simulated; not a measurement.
{"formula": "Cs2CuNbSe4", "space_group": "Fddd", "property": "relaxed structure and ground state", "method": {"name": "revPBE+D3", "program": "dft", "in_general": "The crystal is relaxed with density functional theory in a plane-wave PAW code, using revPBE+D3, with spin. That is revPBE, a GGA functional, with the D3(BJ) correction for dispersion forces. DFT starts from a learned potential's guess (PET-MAD or PET-OMat) where that lies near the starting structure, and from the starting structure too where the guess goes far. A few collinear magnetic orders are tried wherever a moment survives, and the relaxation keeps the starting symmetry unless such an order lowers it. All this is at 0 K, for perfectly ordered crystals, without zero-point energy, spin–orbit coupling or a Hubbard U."}, "values": {"volume_Å3_per_atom": 32.78, "density_g_per_cm3": 4.67, "formation_energy_eV_per_atom": -0.849, "band_gap_eV": 1.69, "least_direct_gap_eV": 2.03, "magnetic_order": "none"}, "structure": {"origin_choice": 2, "cell": {"a": 5.752, "b": 14.511, "c": 25.133}, "sites": [["Cs", "16g", 0.125, 0.125, 0.4463], ["Cu", "8a", 0.125, 0.125, 0.125], ["Nb", "8b", 0.125, 0.125, 0.625], ["Se", "32h", 0.1218, 0.2795, 0.9304]], "relaxed_in": "revPBE+D3", "starting_structure": "a measured one from the Crystallography Open Database", "before_relaxation": {"space_group": "Fddd", "origin_choice": 2, "cell": {"a": 5.804, "b": 14.486, "c": 25.418}, "sites": [["Cs", "16g", 0.125, 0.125, 0.4469], ["Cu", "8a", 0.125, 0.125, 0.125], ["Nb", "8b", 0.125, 0.125, 0.625], ["Se", "32h", 0.1181, 0.2796, 0.9292]]}}, "measured": ["Measured at 293 K: a = 5.804 Å, b = 14.486 Å and c = 25.418 Å (Rumpf et al., European Journal of Solid State and Inorganic Chemistry 34, 1187, 1997; COD 4030903). The relaxed volume is 1.8% smaller. In the measured cell, the relaxed fractional coordinates put every atom within 0.04 Å of its measured place."], "notes_on_the_results": {"notes": ["Relaxed Cs₂CuNbSe₄: space group Fddd, 16 atoms in the primitive cell, 32.78 Å³ per atom, 4.67 g/cm³", "Neighbours: Cs has 8 Se (2 at 3.65, 4 at 3.68 and 2 at 3.90 Å). Cu has 4 Se at 2.45 Å and 2 Nb at 2.88 Å [CuSe₄ tetrahedron]. Nb has 4 Se at 2.42 Å and 2 Cu at 2.88 Å [NbSe₄ tetrahedron]. Se has 1 Nb at 2.42 Å, 1 Cu at 2.45 Å (Nb–Se–Cu 72°) and 4 Cs (1 at 3.65, 2 at 3.68 and 1 at 3.90 Å).", "Formation energy: −0.849 eV per atom, from bcc Cs (space group Im-3m), fcc Cu (space group Fm-3m), bcc Nb (space group Im-3m) and trigonal Se (space group P3_121).", "Magnetism: no moments survive from a start with parallel spins.", "Band gap (revPBE+D3): 1.69 eV, indirect, from a point near k = (0.57, 0.08, 0.08) to Γ. The least direct gap is 2.03 eV, at a point near k = (0.55, 0, 0). Here k is in the reciprocal axes of the conventional cell."]}, "run_times": {"this_calculation": ["revPBE+D3 single point, 2 runs (16 atoms): 16 s (20 k-points, spin-polarised) and 19 s (80 k-points) on 4 vCPUs (AMD EPYC).", "revPBE+D3 relaxation (16 atoms, 20 k-points, 6 steps): 27 s on 4 vCPUs (AMD EPYC).", "revPBE+D3 single point with band energies (16 atoms, 20 k-points, bands at 45 k-points): 17 s on 16 vCPUs (Intel Xeon).", "revPBE+D3 single point with band energies, 2 runs (16 atoms, 20 k-points): 15 s (bands at 15 k-points) and 20 s (bands at 27 k-points) on 4 vCPUs (AMD EPYC).", "s-dftd3, D3 dispersion energies at several volumes (16 atoms): 1 s on 4 vCPUs (AMD EPYC).", "Together these used 11 vCPU-minutes."]}}